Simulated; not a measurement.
{"title": "Co-reactant's ligand exchange, on hydroxylated bixbyite In₂O₃(111), with 3.4 bridging OH per nm²: first Ga(NMe₂)₃ monomer binds at O–H and loses NMe₂ as HNMe₂; and in this step H₂O replaces the grafted group's NMe₂ with OH, releasing HNMe₂", "sort": "co-reactant's ligand exchange", "process": "Steps of this sort occur in a co-reactant's half-cycle of atomic layer deposition. These molecules and this surface are one of many combinations that were calculated for comparison, and need not be a working process.", "equation": "O–Ga(NMe₂)₂* + H₂O → O–Ga(NMe₂)(OH)* + HNMe₂", "notation": "A star marks what is bound to the surface. The atoms before a grafted atom count the surface's hydrogens that its ligands have taken, and it may be bonded to more. NMe₂ is dimethylamido.", "surface": "hydroxylated bixbyite In₂O₃(111), with 3.4 bridging OH per nm², carrying the product of O–H* + Ga(NMe₂)₃ → O–Ga(NMe₂)₂* + HNMe₂. Its Ga atom is bonded to two O of the face's own", "molecules": ["Ga(NMe₂)₃, tris(dimethylamido)gallium", "H₂O, water", "HNMe₂, dimethylamine"], "series": [{"series": "on several surfaces: first Ga(NMe₂)₃ monomer binds at X–H and loses NMe₂ as HNMe₂; and in this step H₂O replaces the grafted group's NMe₂ with OH, releasing HNMe₂", "what_changes": "the surface", "here": "hydroxylated bixbyite In₂O₃(111), with 3.4 bridging OH per nm²"}, {"series": "on hydroxylated bixbyite In₂O₃(111), with 3.4 bridging OH per nm²: first M(NMe₂)₃ binds at O–H and loses NMe₂ as HNMe₂; and in this step H₂O replaces the grafted group's NMe₂ with OH, releasing HNMe₂", "what_changes": "the central atom M", "here": "Ga"}, {"series": "on hydroxylated bixbyite In₂O₃(111), with 3.4 bridging OH per nm²: first GaL₃ binds at O–H and loses L as HL; and in this step H₂O replaces the grafted group's L with OH, releasing HL", "what_changes": "the ligand L", "here": "NMe₂"}], "method": {"slab": "The slab was cut from the bulk crystal, with 3 trilayers, of which the lowest is held. Water was split on it, at places that were sought with the learned potential PET-MAD and ranked in r²SCAN+rVV10. Its back has the same ending, which is held too. The cell has r²SCAN+rVV10's own lattice constants. For this record DFT relaxed all but the 49 held atoms of the slab's 156 (GaIn₄₈C₄H₂₃N₂O₇₈), in a periodic cell of 14.32 by 14.32 Å at 120° (1.78 nm²) that is 27.5 Å high.", "dft": "Plane-wave PAW DFT in our DFT code, with a cutoff of 540 eV (around which the plane waves fade out), the Γ point alone, Gaussian smearing of 0.01 eV and a dipole correction. Each gas is one molecule in a box, at the same cutoff. Structures were converged on r²SCAN+rVV10's own forces, to 0.03 eV/Å unless a doubt says otherwise, by our optimiser, in which a learned potential only chooses the next point. Each energy is then a single point with a search for lower electronic states, magnetic ones included. The values in HSE06-D3(BJ), rev-vdW-DF2 and RPBE are such single points on r²SCAN+rVV10's structures, and not those methods' own minima or saddles. RPBE has no dispersion term, so can put a state that dispersion binds, as it does a large adsorbed molecule, far too high.", "search": "Paths were searched with the potential PET-MAD (PET-MAD-S 1.6, learned from r²SCAN without spin), with D3(BJ) added. From 4 choices of reacting atoms it relaxed 198 poses with the bonds half made, tried to climb from 30 of them to saddles, and drove the bonds from 20 other starts, and found 26 paths, repeats included. The choices were of these sorts: at the grafted Ga, with the molecule's hydrogen going straight to the NMe₂; at the grafted Ga, with the molecule's proton passed on by an OH bonded to three In; at the grafted Ga, with the molecule's proton passed on by an OH bonded to two In. A second learned potential made 149 further searches for saddles and relaxed 200 poses of the adsorbed gas. 6 of the lowest paths were then tried in DFT. The record gives one that runs downhill from the gas if there is one, and otherwise the lowest, preferring those without side reactions. Each saddle has a negative curvature in DFT, and was followed down on both sides. A lower path, or another reaction altogether, may exist. Any barrier between the gas and the path's start wasn't searched for in DFT.", "zero_point_terms": "They are harmonic, from the vibrations of 16 atoms at and around the reacting bonds, with all the others held. Each is for r²SCAN+rVV10's own states, and needn't suit a method whose value is between others.", "warnings": "The optimiser's points go through the program's interface for dynamics, which can warn of a trajectory's energy whenever the search jumps to an unrelated structure. A real change of electronic state at a given structure shows against its single point, and is then listed as a doubt."}, "known_errors": ["This sort of step missed our check against measurements. Against 4 measured apparent activation energies, of silanes with silica's OH and of water with Al–CH₃, with zero-point terms added, r²SCAN+rVV10 was off by 0.27 eV on average (31% of their mean size), and too low in 2. On the same structures the error was 0.26 eV (30%) in HSE06-D3(BJ), 0.28 eV (33%) in rev-vdW-DF2, 0.48 eV (56%) in RPBE. Of 5 differences over 0.3 eV between those cases, r²SCAN+rVV10 had the right sign in 3, and was off by 0.45 eV (55%) on average. One reference was measured in supercritical CO₂, and one is our slope through two measured rates. No barrier of a metal precursor, or on a nitride, was checked. As a rough test of energies, one molecule's ligand exchanges in r²SCAN+rVV10 released this share of a whole cycle's measured heat, which includes the film's condensation: 72% for Al₂O₃.", "In 97 random steps of this kind, searched with one potential, a second search with twice the tries found a path more than 0.1 eV lower, or one with no barrier, in 16, where barriers averaged 0.9 eV. Three slower ones hadn't ended, and neither search can find a mechanism that wasn't among its routes.", "On our structures, mostly of non-metals, VASP's single points repeated 133 of r²SCAN+rVV10's barriers to 0.008 eV on average (1% of their mean size), and 159 reaction energies to 0.012 eV (1%). A finer k-mesh moved such values by under 0.01 eV on average (under 1%), and by 0.17 eV at most.", "Energies are electronic ones, extrapolated to no smearing, with no zero-point, thermal or entropy terms and no spin–orbit coupling. They hold for this slab and coverage, and the slab's size wasn't varied for this case."], "doubts": ["Some of these results are doubtful; see the notes after them."], "reacting_bonds": {"site_and_mechanism": "at the grafted Ga, with the molecule's hydrogen going straight to the NMe₂", "bonds_to_form": ["H158–N149", "Ga138–O157"], "bonds_to_break": ["O157–H158"], "bonds_free_to_break_or_stay": ["Ga138–N149"]}, "outcome": "One saddle was found on the path.", "values": [{"quantity": "barrier", "definition": "The energy of the saddle less that of the adsorbed complex. The path itself starts 0.78 eV above the latter, and no barrier between those two was calculated.", "eV": {"r²SCAN+rVV10": 1.55, "HSE06-D3(BJ)": 1.57, "rev-vdW-DF2": 1.47, "RPBE": 1.42}, "agreement": "The slab's 3 methods with dispersion span 0.10 eV, or 6% of r²SCAN+rVV10's value.", "zero_point_term_to_add_eV": {"r²SCAN+rVV10": -0.1}}, {"quantity": "saddle's energy from the gas", "definition": "The energy of the saddle less that of the reactants apart. It's negative where the saddle lies below the gas's level.", "eV": {"r²SCAN+rVV10": 0.27, "HSE06-D3(BJ)": 0.4, "rev-vdW-DF2": 0.38, "RPBE": 0.83}, "agreement": "The slab's 3 methods with dispersion agree on the sign, and span 0.13 eV, or 48% of r²SCAN+rVV10's value. RPBE, without dispersion, has the same sign as r²SCAN+rVV10.", "zero_point_term_to_add_eV": {"r²SCAN+rVV10": 0.0}}, {"quantity": "reverse barrier", "definition": "The energy of the saddle less that of the path's end.", "eV": {"r²SCAN+rVV10": 1.37, "HSE06-D3(BJ)": 1.35, "rev-vdW-DF2": 1.2, "RPBE": 1.01}, "agreement": "The slab's 3 methods with dispersion span 0.17 eV, or 12% of r²SCAN+rVV10's value.", "zero_point_term_to_add_eV": {"r²SCAN+rVV10": -0.16}}, {"quantity": "adsorption energy", "definition": "The energy of the adsorbed complex less that of the reactants apart. It's negative where the gas binds, before it reacts. Only places near the reacting sites were searched.", "eV": {"r²SCAN+rVV10": -1.28, "HSE06-D3(BJ)": -1.17, "rev-vdW-DF2": -1.08, "RPBE": -0.59}, "agreement": "The slab's 3 methods with dispersion agree on the sign, and span 0.20 eV, or 16% of r²SCAN+rVV10's value. RPBE, without dispersion, has the same sign as r²SCAN+rVV10.", "zero_point_term_to_add_eV": {"r²SCAN+rVV10": 0.1}}, {"quantity": "reaction energy", "definition": "The energy of the products apart less that of the reactants apart. It's negative where the step releases energy. The surface after was relaxed from this path's end, and may not be in its lowest form.", "eV": {"r²SCAN+rVV10": -0.14, "HSE06-D3(BJ)": -0.07, "rev-vdW-DF2": -0.08, "RPBE": -0.46}, "agreement": "The slab's 3 methods with dispersion agree on the sign, and span 0.07 eV, or 50% of r²SCAN+rVV10's value. RPBE, without dispersion, has the same sign as r²SCAN+rVV10.", "zero_point_term_to_add_eV": {"r²SCAN+rVV10": 0.06}}, {"quantity": "reaction energy to the lowest product found", "definition": "The same equation's energy, to the lowest product of a separate search over sites and conformers, which a learned potential proposed and DFT relaxed. No path to that product was calculated. This case's series take this value. Its route or site, before it relaxed: at the grafted Ga, with the molecule's hydrogen going straight to the NMe₂. In it Ga138 is bonded to O132, O157, O126 and N140; O157 is bonded to H159 and Ga138.", "eV": {"r²SCAN+rVV10": -0.2, "HSE06-D3(BJ)": -0.13, "rev-vdW-DF2": -0.13, "RPBE": -0.46}, "agreement": "The slab's 3 methods with dispersion agree on the sign, and span 0.07 eV, or 35% of r²SCAN+rVV10's value. RPBE, without dispersion, has the same sign as r²SCAN+rVV10."}, {"quantity": "reaction energy before anything leaves", "definition": "The energy of the path's end less that of the reactants apart.", "eV": {"r²SCAN+rVV10": -1.1, "HSE06-D3(BJ)": -0.94, "rev-vdW-DF2": -0.82, "RPBE": -0.19}, "agreement": "The slab's 3 methods with dispersion agree on the sign, and span 0.28 eV, or 25% of r²SCAN+rVV10's value. RPBE, without dispersion, has the same sign as r²SCAN+rVV10.", "zero_point_term_to_add_eV": {"r²SCAN+rVV10": 0.16}}, {"quantity": "desorption energy of what leaves", "definition": "The energy of the products apart less that of the path's end. It includes the surface's relaxation afterwards, and no barrier to it was searched for.", "eV": {"r²SCAN+rVV10": 0.96, "HSE06-D3(BJ)": 0.87, "rev-vdW-DF2": 0.74, "RPBE": -0.28}, "agreement": "The slab's 3 methods with dispersion agree on the sign, and span 0.22 eV, or 23% of r²SCAN+rVV10's value. RPBE, without dispersion, has the opposite sign to r²SCAN+rVV10.", "zero_point_term_to_add_eV": {"r²SCAN+rVV10": -0.1}}], "rate_constants": {"about": "log₁₀ of rates in s⁻¹ over one saddle at one site, by harmonic transition-state theory. Each takes its method's energies, and r²SCAN+rVV10's quantum vibrations of the atoms that the zero-point terms cover, with those under 50 cm⁻¹ raised to that. The spread is that of the methods with dispersion. It isn't the whole error, since tunnelling, other paths, anharmonic motion and the other atoms' entropy are left out. None is given where a barrier is too low for the theory, or from a molecule that the method binds by under 3kT. They haven't been checked against measurements, and aren't rates of growth or etching.", "tables": [{"of": "From the gas over the saddle. It's for a free site and an ideal gas at 1 Torr, and holds while adsorbed molecules mostly desorb again. None is given where they would mostly fill the site.", "rates": [{"celsius": 300, "log10_per_second": {"r²SCAN+rVV10": 0.1, "HSE06-D3(BJ)": -1.0, "rev-vdW-DF2": -0.9, "RPBE": -4.8}, "spread_in_decades": 1.1}, {"celsius": 400, "log10_per_second": {"r²SCAN+rVV10": 0.5, "HSE06-D3(BJ)": -0.5, "rev-vdW-DF2": -0.3, "RPBE": -3.7}, "spread_in_decades": 1.0}]}, {"of": "From the adsorbed complex over the saddle. The molecule can desorb instead, so this doesn't rank gases by how readily they react.", "rates": [{"celsius": 100, "log10_per_second": {"r²SCAN+rVV10": -6.7, "HSE06-D3(BJ)": -7.0, "rev-vdW-DF2": -5.5, "RPBE": -4.9}, "spread_in_decades": 1.5}, {"celsius": 200, "log10_per_second": {"r²SCAN+rVV10": -2.5, "HSE06-D3(BJ)": -2.7, "rev-vdW-DF2": -1.6, "RPBE": -1.1}, "spread_in_decades": 1.1}, {"celsius": 300, "log10_per_second": {"r²SCAN+rVV10": 0.3, "HSE06-D3(BJ)": 0.1, "rev-vdW-DF2": 1.0, "RPBE": 1.5}, "spread_in_decades": 0.9}, {"celsius": 400, "log10_per_second": {"r²SCAN+rVV10": 2.2, "HSE06-D3(BJ)": 2.1, "rev-vdW-DF2": 2.9, "RPBE": 3.2}, "spread_in_decades": 0.8}]}, {"of": "Backwards from the path's end over the saddle. The molecule can desorb instead, so this doesn't rank gases by how readily they react.", "rates": [{"celsius": 100, "log10_per_second": {"r²SCAN+rVV10": -3.6, "HSE06-D3(BJ)": -3.2, "rev-vdW-DF2": -1.3, "RPBE": null}, "spread_in_decades": 2.3}, {"celsius": 200, "log10_per_second": {"r²SCAN+rVV10": 0.0, "HSE06-D3(BJ)": 0.2, "rev-vdW-DF2": 1.8, "RPBE": null}, "spread_in_decades": 1.8}, {"celsius": 300, "log10_per_second": {"r²SCAN+rVV10": 2.3, "HSE06-D3(BJ)": 2.5, "rev-vdW-DF2": 3.8, "RPBE": null}, "spread_in_decades": 1.5}, {"celsius": 400, "log10_per_second": {"r²SCAN+rVV10": 3.9, "HSE06-D3(BJ)": 4.1, "rev-vdW-DF2": 5.2, "RPBE": null}, "spread_in_decades": 1.3}]}]}, "states": {"about": "All of these are r²SCAN+rVV10's, unless a key names another method. An atom's number is its place in the cell, and a bonded neighbour is any atom within about 1.3 times the sum of the covalent radii, which at a saddle can be a mere contact. Energies count from the surface before the step, with any arriving gas far away. An imaginary wavenumber is from DFT's curvature along a direction that the optimiser's model gave, so its size is a lower limit. Stiff vibrations are the harmonic ones above 1300 cm⁻¹, of the atoms around the reacting bonds alone. A slab's gap and edges are those of the whole thin slab at its k-points, surface states and underside included, so they aren't the material's own. Where a molecule has no bound empty level, its LUMO is a state of its box. The dipole is the whole cell's, and is positive where its positive end is on top.", "in_order": [{"state": "the surface before the step", "is": "a minimum", "lengths_Å": {"Ga138–N149": 1.9}, "bonded_neighbours_Å": {"Ga138": "O132 1.82, O126 1.92, N149 1.90, N140 1.94", "N149": "C150 1.46, C148 1.46, Ga138 1.90"}, "bader_charges_e": {"Ga138": 1.77, "N149": -1.21}, "gap_eV": {"r²SCAN+rVV10": 1.07, "HSE06-D3(BJ)": 1.96}, "band_edges_from_the_vacuum_eV": {"r²SCAN+rVV10": {"highest_filled": -5.26, "lowest_empty": -4.19}, "HSE06-D3(BJ)": {"highest_filled": -5.87, "lowest_empty": -3.92}}, "dipole_e_Å": -0.23}, {"state": "the arriving gas", "is": "a molecule of H₂O", "lengths_Å": {"O157–H158": 0.96}, "stiff_vibrations_per_cm": [1642, 3811, 3913], "bonded_neighbours_Å": {"O157": "H158 0.96, H159 0.96", "H158": "O157 0.96"}, "bader_charges_e": {"O157": -1.13, "H158": 0.57}, "homo_lumo_gap_eV": {"r²SCAN+rVV10": 7.22, "HSE06-D3(BJ)": 7.97}}, {"state": "the adsorbed complex", "is": "a minimum off the path, the lowest that was found with the gas whole, which may lie at another site", "energy_eV": -1.28, "lengths_Å": {"O157–H158": 1.02, "O157–In103": 2.33, "H158–O132": 1.62}, "bonded_neighbours_Å": {"In103": "O101 2.12, O120 2.14, O100 2.20, O97 2.20, O79 2.25, O157 2.33", "O132": "Ga138 1.84, In117 2.10", "O157": "H159 0.97, H158 1.02, In103 2.33", "H158": "O157 1.02"}, "bader_charges_e": {"In103": 1.96, "O132": -1.31, "O157": -1.24, "H158": 0.65, "sum over the atoms from the gas": 0.01}, "gap_eV": {"r²SCAN+rVV10": 1.23, "HSE06-D3(BJ)": 2.13}, "dipole_e_Å": -0.07, "other_bonds_since_the_reactants": "In103–O157 formed"}, {"state": "the path's start", "is": "a minimum", "energy_eV": -0.5, "lengths_Å": {"H158–N149": 4.1, "Ga138–O157": 3.19, "O157–H158": 0.96, "Ga138–N149": 1.9}}, {"state": "the saddle", "is": "a saddle", "energy_eV": 0.27, "lengths_Å": {"H158–N149": 1.29, "Ga138–O157": 2.15, "O157–H158": 1.22, "Ga138–N149": 2.01}, "angles_deg": {"O157–H158–N149": 146, "Ga138–N149–H158": 74, "H158–O157–Ga138": 70, "N149–Ga138–O157": 70}, "imaginary_wavenumber_per_cm": 911, "bonded_neighbours_Å": {"Ga138": "O132 1.82, O126 2.05, O157 2.15, N140 1.95, N149 2.01", "N149": "H158 1.29, C148 1.45, C150 1.46, Ga138 2.01", "O157": "H159 0.96, H158 1.22, Ga138 2.15", "H158": "O157 1.22, N149 1.29"}, "bader_charges_e": {"Ga138": 1.83, "N149": -1.21, "O157": -1.23, "H158": 0.56}, "gap_eV": {"r²SCAN+rVV10": 1.24, "HSE06-D3(BJ)": 2.15}, "dipole_e_Å": -0.35}, {"state": "the path's end", "is": "a minimum", "energy_eV": -1.1, "lengths_Å": {"H158–N149": 1.02, "Ga138–O157": 1.83, "O157–H158": 2.86, "Ga138–N149": 4.39}, "bonded_neighbours_Å": {"Ga138": "O132 1.81, O157 1.83, O126 1.90, N140 1.93", "N149": "H158 1.02, C150 1.47, C148 1.47, In109 2.36", "O157": "H159 0.96, Ga138 1.83", "H158": "N149 1.02"}, "bader_charges_e": {"Ga138": 1.84, "N149": -1.06, "O157": -1.24, "H158": 0.39}, "gap_eV": {"r²SCAN+rVV10": 1.5, "HSE06-D3(BJ)": 2.4}, "dipole_e_Å": 0.01, "other_bonds_since_the_reactants": "In104–O130 and In109–N149 formed, and In109–O130 parted"}, {"state": "the surface after the step", "is": "a minimum", "lengths_Å": {"Ga138–O157": 1.84}, "stiff_vibrations_per_cm": [3851], "bonded_neighbours_Å": {"Ga138": "O132 1.81, O157 1.84, O126 1.91, N140 1.93", "O157": "H159 0.96, Ga138 1.84"}, "bader_charges_e": {"Ga138": 1.84, "O157": -1.24}, "gap_eV": {"r²SCAN+rVV10": 1.46, "HSE06-D3(BJ)": 2.37}, "band_edges_from_the_vacuum_eV": {"r²SCAN+rVV10": {"highest_filled": -5.67, "lowest_empty": -4.2}, "HSE06-D3(BJ)": {"highest_filled": -6.29, "lowest_empty": -3.92}}, "dipole_e_Å": -0.24}, {"state": "the leaving gas", "is": "a molecule of C₂H₇N", "lengths_Å": {"H158–N149": 1.01}, "bonded_neighbours_Å": {"N149": "H158 1.01, C148 1.45, C150 1.45", "H158": "N149 1.01"}, "bader_charges_e": {"N149": -1.03, "H158": 0.34}, "homo_lumo_gap_eV": {"r²SCAN+rVV10": 5.15, "HSE06-D3(BJ)": 5.6}}]}, "structures": {"about": "Positions in Å of the reacting groups and the atoms that hold them, with the vacuum along +z. The slab is periodic in its plane, so two bonded atoms may be printed a cell apart. The minima and saddles are r²SCAN+rVV10's.", "the path's start": "In109 7.32 0.00 14.30; O126 3.76 1.69 14.89; O132 1.77 2.97 16.36; Ga138 3.28 2.00 16.72; N140 4.80 3.17 16.96; C148 1.83 0.32 18.51; N149 2.86 0.30 17.48; C150 3.98 -0.55 17.87; H151 1.00 0.95 18.18; H152 2.19 0.71 19.47; H153 1.45 -0.70 18.67; H154 4.74 -0.57 17.08; H155 3.63 -1.58 18.03; H156 4.45 -0.22 18.81; O157 1.76 3.72 18.92; H158 0.96 3.41 19.37; H159 1.58 3.59 17.96", "the saddle": "In109 7.31 0.02 14.32; O126 3.82 1.70 15.00; O132 1.74 2.68 16.46; Ga138 3.42 2.17 16.95; N140 4.72 3.62 16.80; C148 3.04 -0.59 18.13; N149 3.94 0.55 18.03; C150 5.33 0.11 18.03; H151 2.00 -0.25 18.12; H152 3.20 -1.11 19.08; H153 3.22 -1.32 17.34; H154 6.00 0.96 18.11; H155 5.57 -0.45 17.11; H156 5.51 -0.55 18.89; O157 3.18 2.58 19.05; H158 3.58 1.44 18.89; H159 2.24 2.62 19.28", "the path's end": "In109 7.12 0.05 14.36; O126 3.81 1.72 14.87; O132 1.72 2.83 16.37; Ga138 3.33 2.07 16.68; N140 4.62 3.49 16.91; C148 6.93 -1.51 17.25; N149 7.12 -0.15 16.71; C150 8.15 0.58 17.47; H151 6.04 -1.94 16.79; H152 6.80 -1.48 18.33; H153 7.81 -2.10 17.01; H154 8.26 1.58 17.06; H155 9.09 0.05 17.36; H156 7.89 0.65 18.53; O157 3.46 0.45 17.52; H158 6.23 0.33 16.81; H159 3.17 0.47 18.44"}, "notes_on_the_results": {"doubts": ["The path's start lies 0.78 eV above the adsorbed complex. No path up to it was converged, so a higher saddle may lie there. Or a much easier way may start from that complex.", "In the adsorbed complex, from which the barrier counts, the gas is bonded to In103 and not to the reacting site. It binds there by 1.28 eV in r²SCAN+rVV10, so much of that value may be its release, and not the reaction's own barrier."]}, "run_times": ["search for the lowest product with the learned potential PET-MAD and D3(BJ), 2 runs (159 to 166 atoms): 513 to 892 s each on 16 vCPUs (AMD EPYC).", "first guesses at the step's saddles with the learned potential PET-MAD and D3(BJ), 2 runs (159 to 166 atoms): 581 to 1,035 s each on 16 vCPUs (AMD EPYC, Intel Xeon).", "relaxations with a learned potential, and not DFT, 3 runs (149 to 159 atoms): 28 to 74 s each on one shared H100.", "checks of the proposed structures with the learned potential PET-MAD and D3(BJ), 3 runs (159 to 166 atoms): 72 to 244 s each on 8 vCPUs (AMD EPYC, Intel Xeon).", "r²SCAN+rVV10 relaxation in our DFT code, with the learned potential PET-MAD choosing the steps, 14 runs (138 to 159 atoms): 54 to 259 s each on 16 vCPUs (AMD EPYC, Intel Xeon).", "r²SCAN+rVV10 single point in our DFT code, with a search for lower electronic states, 17 runs (138 to 159 atoms): 74 to 351 s each on 16 vCPUs (AMD EPYC, AMD EPYC 9755, Intel Xeon, Intel Xeon 6975P-C).", "r²SCAN+rVV10 relaxation of a molecule in our DFT code, with the learned potential PET-MAD choosing the steps (28 atoms): 26 s on 16 vCPUs (AMD EPYC).", "r²SCAN+rVV10 single point of a molecule in our DFT code, with a search for lower electronic states (28 atoms): 31 s on 16 vCPUs (AMD EPYC).", "search for the step's paths with the learned potential PET-MAD and D3(BJ) (159 atoms): 7,695 s on 16 vCPUs (AMD EPYC).", "searches for saddles and their ends with a learned potential, and not DFT, 3 runs (159 atoms): 22 to 518 s each on one shared H100.", "turning groups about their bonds, with no energies: 3 s on 4 vCPUs (AMD EPYC).", "r²SCAN+rVV10 relaxation of a molecule in our DFT code, with the learned potential PET-MAD choosing the steps, 3 runs (3 to 10 atoms): 12 to 35 s each on 8 vCPUs (AMD EPYC, Intel Xeon).", "r²SCAN+rVV10 single point of a molecule in our DFT code, with a search for lower electronic states, 3 runs (3 to 10 atoms): 15 to 37 s each on 8 vCPUs (AMD EPYC, AMD EPYC 9755, Intel Xeon).", "r²SCAN+rVV10 search for saddles and their ends in our DFT code, with the learned potential PET-MAD choosing the steps (159 atoms): 2,815 s on 16 vCPUs (Intel Xeon).", "rev-vdW-DF2 single point in our DFT code, with a search for lower electronic states, 2 runs (149 to 156 atoms): 137 to 238 s each on 16 vCPUs (Intel Xeon).", "RPBE single point in our DFT code, with a search for lower electronic states, 2 runs (149 to 156 atoms): 79 to 152 s each on 16 vCPUs (AMD EPYC, Intel Xeon).", "HSE06-D3(BJ) single point in our DFT code, with a search for lower electronic states, 2 runs (149 to 156 atoms): 19 to 20 s each on one H100.", "ωB97M-V single point in our DFT code, with a search for lower electronic states (149 atoms): 38 s on one H100.", "rev-vdW-DF2 single point of a molecule in our DFT code, with a search for lower electronic states, 2 runs (3 to 10 atoms): 11 to 23 s each on 8 vCPUs (AMD EPYC).", "RPBE single point of a molecule in our DFT code, with a search for lower electronic states, 2 runs (3 to 10 atoms): 6 to 17 s each on 8 vCPUs (AMD EPYC).", "HSE06-D3(BJ) single point of a molecule in our DFT code, with a search for lower electronic states, 2 runs (3 to 10 atoms): 12 to 27 s each on 8 vCPUs (AMD EPYC).", "rev-vdW-DF2 single points on 4 structures in our DFT code, with a search for lower electronic states (159 atoms): 706 s on 16 vCPUs (Intel Xeon).", "RPBE single points on 4 structures in our DFT code, with a search for lower electronic states (159 atoms): 335 s on 16 vCPUs (Intel Xeon).", "HSE06-D3(BJ) single points on 4 structures in our DFT code, with a search for lower electronic states (159 atoms): 108 s on one H100.", "r²SCAN+rVV10 force constants by finite differences in our DFT code, 5 runs (149 to 159 atoms): 611 to 2,664 s each on 16 vCPUs (AMD EPYC, AMD EPYC 9755, Intel Xeon).", "r²SCAN+rVV10 force constants by finite differences in our DFT code, 2 runs (3 to 10 atoms): 35 to 305 s each on 8 vCPUs (AMD EPYC)."]}